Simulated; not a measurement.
{"material": "bilayer B₂S₂O₉", "family": "bilayers of layered halides, oxides and other crystals", "design": {"layer": "B2S2O9"}, "joint": "bilayer B₂S₂O₉", "method": "Two layers in vacuum, at 0 K, with their atoms and lattice relaxed in r²SCAN+rVV10 (PAW, 500 eV, and 700 eV for the lattice). They are also pressed up to 1.2 Å closer and relaxed again, and the lower minimum is kept. Stiffnesses are those between the layers' centres of mass, with each plane of atoms free to move as a whole, and that for shear is the mean of two directions. The parted layers keep the joint's lattice. Where a crystal has two unlike gaps that alternate, only one is calculated. Band gaps are found on a k-mesh, where any spin–orbit shift is r²SCAN's, and any shift to HSE06 is interpolated from a mesh that may be coarser. Energies and forces have no spin–orbit coupling or dipole correction. No other stacking, magnetic order or charge-density wave is sought.", "check_against_measurements": {"summary": "The gap was compared with those of 43 bulk crystals (Crystallography Open Database), 36 of them with halogens outermost. On the 40 that gave a value it was 0.02 Å too wide on average, and 0.11 Å off in a change between two of them, against 1.0 Å for predicting none. Only three had gaps under 2 Å, which came out about 0.16 Å too narrow, and without them the error is 0.09 Å against 0.46. All but one had at most 8 atoms in a layer's cell, as only half of the list does. The comparison leaves out hydroxides, which are unchecked, and five layers with pnictogens outermost that had been compared earlier, one of which was 1.1 Å wider than its bulk crystal. The stiffnesses were compared with 13 crystals' each, nearly all from a bulk crystal's elastic constants or vibrations, which needn't be a bilayer's. A change in the shear stiffness was off by a factor of 2.3, against 2.7 for predicting none, and one in the normal stiffness by a factor of 2.6, which is no better than predicting none. Without that same pnictogen the factors are 1.5 and 1.9. The work of separation is unchecked.", "properties": {"gap between the layers": {"bar": "met", "least_change_taken_as_resolved": "0.35 Å"}}, "failed": {"normal stiffness": "an error in a change of 0.96 in the logarithm, against a bar of 0.25 and 0.88 for predicting no change"}}, "start": "The layers began as they lie in a library's structure of the crystal, in space group 5, which a learned potential had relaxed. Their gap began at 1.58 Å. Once relaxed, they were pressed 1.2 Å closer and relaxed again, which led to the same energy, within 0.002 J/m².", "spins": "The calculation has no spin polarisation.", "k_mesh": [15, 14], "values": {"normal_stiffness_GPa_per_nm": 42.7, "breathing_mode_per_cm": 31.6, "breathing_mode_share_of_rigid_motion": 0.93, "shear_stiffness_GPa_per_nm": 49.2, "shear_modes_per_cm": [33.4, 34.4], "gap_between_outermost_nuclei_angstrom": 1.358, "nearest_atoms": "O–O", "nearest_distance_angstrom": 2.84, "work_of_separation_J_per_m2": 0.235, "rigid_pull_angstrom_and_J_per_m2": [[-0.36, 0.0469], [-0.18, 0.0095], [0.0, 0.0], [0.18, 0.0065], [0.36, 0.0217], [0.54, 0.0413], [0.72, 0.0623], [0.9, 0.083], [1.08, 0.1023]], "one_layer_as_it_lies_in_the_joint": {"method": "HSE06 without spin–orbit coupling", "band_gap_eV": 9.27}, "bilayer": {"method": "HSE06 without spin–orbit coupling", "band_gap_eV": 9.19}}, "structure_before_relaxing": {"lattice_angstrom": [[4.2567, 0.0, 0.0], [-2.1283, 3.9537, 0.0], [0.0, 0.0, 30.24]], "symbols": ["B", "S", "O", "O", "O", "B", "O", "O", "O", "O", "S", "O", "O", "B", "S", "O", "O", "O", "B", "O", "O", "O", "O", "S", "O", "O"], "positions_angstrom": [[0.756, 0.115, 11.988], [2.88, 1.515, 13.048], [-0.726, 2.785, 12.51], [0.18, 0.0, 10.732], [1.896, 1.117, 11.944], [-1.373, 3.838, 9.477], [-0.239, 0.504, 13.053], [2.296, 1.617, 14.33], [1.402, 1.169, 8.955], [-0.232, 2.837, 9.521], [0.752, 2.439, 8.417], [1.889, 3.45, 8.412], [0.168, 2.337, 7.135], [0.756, 0.836, 20.763], [2.88, 2.236, 21.823], [-0.726, 3.506, 21.285], [0.18, 0.721, 19.508], [1.896, 1.838, 20.719], [0.756, 0.606, 18.252], [-0.239, 1.225, 21.828], [2.296, 2.338, 23.105], [1.402, 1.89, 17.73], [-0.232, 3.558, 18.296], [0.752, 3.16, 17.192], [4.017, 0.217, 17.187], [0.168, 3.058, 15.91]], "layer": [0, 0, 0, 0, 0, 0, 0, 0, 0, 0, 0, 0, 0, 1, 1, 1, 1, 1, 1, 1, 1, 1, 1, 1, 1, 1]}, "structure": {"lattice_angstrom": [[4.1493, 0.0, 0.0], [-2.0747, 3.878, 0.0], [0.0, 0.0, 30.24]], "symbols": ["B", "S", "O", "O", "O", "B", "O", "O", "O", "O", "S", "O", "O", "B", "S", "O", "O", "O", "B", "O", "O", "O", "O", "S", "O", "O"], "positions_angstrom": [[0.745, 0.099, 12.132], [2.814, 1.481, 13.183], [-0.657, 2.721, 12.651], [0.143, -0.026, 10.899], [1.852, 1.105, 12.068], [-1.338, 3.727, 9.662], [-0.228, 0.459, 13.214], [2.199, 1.6, 14.441], [1.41, 1.104, 9.14], [-0.236, 2.715, 9.717], [0.732, 2.345, 8.604], [1.835, 3.371, 8.586], [0.135, 2.226, 7.336], [0.737, 0.859, 20.578], [2.806, 2.241, 21.636], [-0.665, 3.481, 21.1], [0.143, 0.733, 19.341], [1.839, 1.871, 20.523], [0.745, 0.608, 18.108], [-0.239, 1.214, 21.654], [2.21, 2.359, 22.904], [1.417, 1.864, 17.589], [-0.223, 3.48, 18.172], [0.739, 3.105, 17.057], [3.922, 0.249, 17.026], [0.124, 2.985, 15.799]], "layer": [0, 0, 0, 0, 0, 0, 0, 0, 0, 0, 0, 0, 0, 1, 1, 1, 1, 1, 1, 1, 1, 1, 1, 1, 1, 1]}, "run_times": ["r²SCAN+rVV10 relaxation of the lattice in the DFT code, 2 runs (26 atoms): 439 to 1,102 s each on 16 vCPUs (AMD EPYC, Intel Xeon).", "r²SCAN+rVV10 relaxation, 3 runs (13 to 26 atoms): 43 to 471 s each on 16 vCPUs (AMD EPYC, Intel Xeon).", "r²SCAN+rVV10 single points, 27 runs (26 atoms): 34 to 967 s each on 16 vCPUs (AMD EPYC, Intel Xeon).", "r²SCAN+rVV10 band edges, 4 runs (13 to 26 atoms): 7 to 113 s each on 16 vCPUs (AMD EPYC, Intel Xeon).", "HSE06 band edges, 2 runs (13 to 26 atoms): 84 to 332 s each on 16 vCPUs (AMD EPYC)."]}